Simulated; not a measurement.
{"formula": "La3Ag3Ga", "space_group": "C2/m", "property": "electric field gradients and quadrupole couplings", "method": {"name": "r²SCAN", "program": "dft", "known_error": "In our tests on 74 crystals, none a known magnet or with a U, 83 quadrupole couplings lay typically 10% from the measured ones, but small ones can be far off, and in four salts with nearly degenerate d orbitals Fe's Mössbauer splittings were mostly 1.6 to 3 times too large."}, "notes": ["The gradients are for atoms at rest. Vzz is the tensor's principal value of largest size. A coupling is the size of eQVzz/h, for the isotope's tabulated quadrupole moment Q (Stone, IAEA, INDC(NDS)-0833, 2021). A site's number counts its element's sites in the structure's order.", "The gradients are those of the magnetic state, whose order, uneven filling of the orbitals or slight distortion can give a site a gradient or an asymmetry that the structure's symmetry forbids. Where it makes a site's atoms differ, the largest is given. An NQR line leaves out the hyperfine field of that order, which would split it."], "caution": "Some of these results are doubtful; see the notes after them.", "values": {"sites": {"La1": {"Vzz_1e21_V_per_m2": 6.94, "asymmetry": 0.1, "isotope": "139La", "quadrupole_coupling_size_MHz": 34.6, "highest_NQR_line_MHz": 7.4}, "La2": {"Vzz_1e21_V_per_m2": 7.63, "asymmetry": 0.02, "isotope": "139La", "quadrupole_coupling_size_MHz": 38.0, "highest_NQR_line_MHz": 8.14}, "La3": {"Vzz_1e21_V_per_m2": 9.67, "asymmetry": 0.01, "isotope": "139La", "quadrupole_coupling_size_MHz": 48.2, "highest_NQR_line_MHz": 10.3}, "Ag1": {"Vzz_1e21_V_per_m2": 6.69, "asymmetry": 0.27}, "Ag2": {"Vzz_1e21_V_per_m2": -7.65, "asymmetry": 0.33}, "Ag3": {"Vzz_1e21_V_per_m2": -9.61, "asymmetry": 0.12}, "Ga": {"Vzz_1e21_V_per_m2": -2.85, "asymmetry": 0.99, "isotope": "69Ga", "quadrupole_coupling_size_MHz": 11.8, "highest_NQR_line_MHz": 6.79}}}, "structure": {"cell": {"a": 11.073, "b": 4.507, "c": 15.912, "beta": 108.32}, "sites": [["La", "4i", 0.0483, 0, 0.3954], ["La", "4i", 0.1017, 0, 0.9189], ["La", "4i", 0.2572, 0, 0.2382], ["Ag", "4i", 0.3637, 0, 0.4572], ["Ag", "4i", 0.3898, 0, 0.9228], ["Ag", "4i", 0.455, 0, 0.7633], ["Ga", "4i", 0.2492, 0, 0.612]], "relaxed_in": "r²SCAN", "starting_structure": "a calculated one from the Alexandria database"}, "ground_state": {"method": "r²SCAN", "program": "dft", "energy_above_hull_meV_per_atom": 55, "magnetic_order": "ferromagnetic", "kind_of_order_is_decided_in_this_method": false}, "notes_on_the_results": {"notes": ["At Ga, a coarser mesh of k-points changes the gradient by 6%.", "By Löwdin's projections, Ga's p orbital along the axis of Vzz holds 0.89 electrons, and the two across it 0.88 each on average. These counts move charge from anions to cations, so they compare only between sites with like neighbours, and to about 0.03 electron. In our tests an imbalance of under 0.2 electron followed the gradient poorly.", "At La1, La2, La3, Ag1, Ag2 and Ag3, a coarser mesh of k-points may change the gradient by up to a quarter, or by 0.04 × 10²¹ V/m² where it is small.", "Where the asymmetry is near 1, Vzz's sign and axis say little.", "The remaining notes are on the crystal's structure and ground state.", "The magnetic order is undecided, since a rougher run with opposed spins, which are slight within the atomic spheres, ended near or below parallel spins and wasn't followed up. DFT often gives a metal weak moments that the real one lacks, so this one's may not be real."]}, "run_times": {"this_property": ["r²SCAN single point with electric field gradients, 2 runs (14 atoms, spin-polarised): 2.5 min (540 k-points) and 5.7 min (288 k-points) on 16 vCPUs.", "r²SCAN single point, 2 runs (14 atoms, 288 k-points, spin-polarised): 2.2 to 9.6 min each on 16 vCPUs (Intel Xeon).", "Together these used 5.3 vCPU-hours."]}}